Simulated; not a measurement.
{"title": "Selective deposition: H₂ [hydrogen] on what Ru(EtCp)(dmpd) [(2,4-dimethylpentadienyl)(ethylcyclopentadienyl)ruthenium] leaves on amorphous SiO₂ with 4.1 OH per nm²", "notation": "A star marks what is bound to the surface. EtCp is ethylcyclopentadienyl and dmpd is 2,4-dimethylpentadienyl. Where an atom is called the face's, it may be the fragment's.", "series": [{"series": "Selective deposition: H₂ [hydrogen] on what Ru(EtCp)(dmpd) [(2,4-dimethylpentadienyl)(ethylcyclopentadienyl)ruthenium] leaves on each surface", "what_changes": "the surface"}, {"series": "Selective deposition: H₂ [hydrogen] on what each precursor leaves on amorphous SiO₂ with 4.1 OH per nm²", "what_changes": "the precursor"}, {"series": "Selective deposition: each co-reactant on what Ru(EtCp)(dmpd) [(2,4-dimethylpentadienyl)(ethylcyclopentadienyl)ruthenium] leaves on amorphous SiO₂ with 4.1 OH per nm²", "what_changes": "the co-reactant"}], "method": {"slab": "The slab was cut from a glass that the learned potential PET-MAD-S 1.6 quenched from the melt, and that r²SCAN+rVV10 relaxed to zero stress. Its lower part is held, and the cut bonds there are capped with H or OH. That potential chose which silanols to condense, and annealed the top, and r²SCAN+rVV10 then chose among several forms. It carries the product of the fastest first reaction that was found, O–H* + Ru(EtCp)(dmpd) → O–Ru(EtCp)* + Hdmpd. For this record DFT relaxed all but the 34 held atoms of the slab's 117 (RuSi₂₉C₇H₂₀O₆₀), in a periodic cell of 12.05 by 12.04 Å at 91° (1.45 nm²) that is 27.5 Å high.", "dft": "Plane-wave PAW DFT, with a cutoff of 540 eV (around which the plane waves fade out), the Γ point alone, Gaussian smearing of 0.01 eV and a dipole correction. Each gas is one molecule in a box, at the same cutoff. Structures were converged on r²SCAN+rVV10's own forces, to 0.03 eV/Å unless a doubt says otherwise, by our optimiser, in which a learned potential only chooses the next point. Each energy is then a single point with a search for lower electronic states, magnetic ones included. The values in HSE06-D3(BJ), optB88-vdW, rev-vdW-DF2 and ωB97M-V are such single points on r²SCAN+rVV10's structures, and not those methods' own minima or saddles.", "search_for_poses": "The bound state is the lowest unreacted one that the searches for reactions met, so only places near the reacting sites were tried.", "search_for_reactions": "The sorts of reaction were chosen by rule, from the molecule's groups and the face's sites. Each was searched with the potential PET-MAD (PET-MAD-S 1.6, learned from r²SCAN without spin), with D3(BJ) added, from many docked starts at a few sites of each kind, by climbing from half-made bonds and by driving them. A second search with a learned potential proposed further paths. DFT followed the likeliest paths of the likeliest sorts, going by their tops and by how firmly their products are held. A product is its own path's, and a lower one may lie at another site. A saddle has a negative curvature in DFT, and was followed down on both sides. No barrier was searched for between the gas, the bound state and a path's own start. A lower path, or another reaction altogether, may exist.", "warnings": "The optimiser's points go through the program's interface for dynamics, which can warn of a trajectory's energy whenever the search jumps to an unrelated structure. A real change of electronic state at a given structure shows against its single point, and is then listed as a doubt.", "states": "All of these are r²SCAN+rVV10's, unless a key names another method. An atom's number is its place in the cell, and a bonded neighbour is any atom within about 1.3 times the sum of the covalent radii, which at a saddle can be a mere contact. Energies count from the surface before the step, with any arriving gas far away. An imaginary wavenumber is from DFT's curvature along a direction that the optimiser's model gave, so its size is a lower limit. Atoms' moments are Hirshfeld's. A slab's gap and edges are those of the whole thin slab at its k-points, surface states and underside included, so they aren't the material's own. Where a molecule has no bound empty level, its LUMO is a state of its box. The dipole is the whole cell's, and is positive where its positive end is on top. Positions are those of the molecule and the atoms that hold it, with the vacuum along +z."}, "known_errors": ["This method's transition states missed our check against measurements: r²SCAN+rVV10 put 18 of 19, mostly of small molecules on silicon and metals, lower against the gas than experiments do, and was off by 0.38 eV on average (76% of their mean size, or 3.7 decades in a rate at 250 °C), and rev-vdW-DF2 by 0.30 eV (59%). A second check judged r²SCAN+rVV10's mean errors by pass marks that we fixed beforehand. Its measurements are mostly of small molecules, and its desorptions mostly of weakly bound ones, near 200 K. The 55 free-energy barriers to desorption from metals were 22% off, mostly too high, which passes, but is no better than guessing one value for all (rev-vdW-DF2 was 30% off, mostly too low, and misses). Without Au and Ag r²SCAN+rVV10's error is 32%, which would miss. The 31 on bare oxides and graphite were 18% off, which passes (rev-vdW-DF2 was 29% off, and misses). The 20 prefactors of desorption were 1.5 decades off, mostly too high, which only just passes, but is no better than guessing one value for all. The 16 free-energy barriers to a first reaction on metals were 26% off, mostly too low, which misses (rev-vdW-DF2 was 26% off, mostly too low, and misses). The 14 free-energy barriers to a layer's decomposition on metals were 51% off, mostly too high, which misses, and is no better than guessing one value for all (rev-vdW-DF2 was 50% off, and misses). The worst was four times too high, in a perfect layer that left its fragments no free site, and 3 more layers gave no value. The 10 chances that a precursor reacts at a collision were 4.2 decades off, too high in 8, which misses, and is no better than guessing one value for all (rev-vdW-DF2 was 4.0 decades off, too high in 8, and misses). About half of those references are our estimates from the dose that saturates a face, whereas the calculation is for its best site. The 12 chances that H₂ or CH₄ reacts at a collision with a metal were 1.6 decades off, too high in 12, which passes (rev-vdW-DF2 was 1.0 decades off, too high in 10, and passes). The 43 full layers' densities were 27% off, which misses. On metals the outcome was right for 42 of 43 molecules that react on heating, and 18 of 27 that leave whole, which misses. Another 5 of its slowest cases hadn't ended. No rate was checked for a precursor of Mo, Ru or Hf, on a native oxide, or for any precursor on a layer.", "In r²SCAN+rVV10, 39 bound states moved by 0.02 eV on average (1% of the binding), and by 0.2 eV at most. The tops of 34 fastest reactions moved by 0.11 eV (11% of the barrier): four were lower by 0.1 to 0.5 eV, and three were higher, the worst by 0.8 and 1.2 eV. Once a slower reaction's top fell by 0.5 eV, which made it the fastest. Both searches share their potentials and their rules for sites, so they can miss the same path.", "Outside the rates, energies are electronic ones, extrapolated to no smearing, with no zero-point, thermal or entropy terms and no spin–orbit coupling. They hold for this slab and coverage, and the slab's size wasn't varied for this case.", "The face is one ideal slab, without steps, defects or impurities other than any that its description names, and it carries one such molecule in each cell.", "These are calculated steps on ideal slabs, and no forecast of whether or where a film grows, even where the methods agree. A rule that we built on such steps called 22 of 50 published cases of selective deposition rightly (44%), where always saying “no selectivity” gets 25.", "The SiO₂ slab isn't in its lowest form. The values here count from the slab as it was prepared, unless they say otherwise."], "doubts": ["This is one patch of 1.5 nm² of one glass, whose sites differ from each other and from other patches'. It has strained small rings, and hollows about 5 Å deep.", "The fragment is taken as given. By r²SCAN+rVV10 at 250 °C and 10 Pa it forms at 10^-3.0 s⁻¹ for each site. That first reaction has doubts of its own."], "binding": {"value": {"quantity": "adsorption energy, which is negative where it binds. With its sign turned it's the barrier to desorption, if none lies in the way of adsorption", "eV": {"r²SCAN+rVV10": -0.43, "HSE06-D3(BJ)": -0.4, "optB88-vdW": -0.35, "rev-vdW-DF2": -0.35, "ωB97M-V": -0.42}, "agreement": "The slab's 5 methods with dispersion agree on the sign, and span 0.08 eV, or 19% of r²SCAN+rVV10's value."}, "held_by": "2 bonds between its H and the face's Ru", "shortest_distances_Å": {"its H to the face's Ru": 1.74}, "its_most_stretched_bond": "H–H, by 15%", "states": {"the surface alone": {"bonded_neighbours_Å": {"Ru101": "O96 2.07, O97 2.25, C107 2.07, C108 2.10, C102 2.10, C106 2.11, C103 2.15"}, "bader_charges_e": {"Ru101": 0.8}, "gap_eV": {"r²SCAN+rVV10": 2.56, "HSE06-D3(BJ)": 3.89}, "band_edges_from_the_vacuum_eV": {"r²SCAN+rVV10": {"highest_filled": -4.96, "lowest_empty": -2.41}, "HSE06-D3(BJ)": {"highest_filled": -5.73, "lowest_empty": -1.84}}, "dipole_e_Å": -0.25}, "the free molecule": {"bonded_neighbours_Å": {"H118": "H119 0.74", "H119": "H118 0.74"}, "bader_charges_e": {"H118": 0.0, "H119": 0.0}, "homo_lumo_gap_eV": {"r²SCAN+rVV10": 10.91, "HSE06-D3(BJ)": 11.49}}, "the bound molecule": {"bonded_neighbours_Å": {"Ru101": "H118 1.74, H119 1.79, C108 2.11, C102 2.12, C107 2.14, C106 2.16, C103 2.18, O96 2.16, O97 2.30", "H118": "H119 0.85, Ru101 1.74", "H119": "H118 0.85, Ru101 1.79"}, "bader_charges_e": {"Ru101": 0.81, "H118": 0.01, "H119": -0.04, "sum over the atoms from the gas": -0.03}, "gap_eV": {"r²SCAN+rVV10": 2.91, "HSE06-D3(BJ)": 4.21}, "dipole_e_Å": -0.13}}, "vibrations": {"method": "r²SCAN+rVV10, harmonic, with imaginary wavenumbers written as negative", "moving_atoms": "H2", "zero_point_energy_less_the_reactants_eV": 0.15, "wavenumbers_per_cm": [2932, 1651, 950, 548, 412, 315]}, "positions_Å": "Ru101 5.58 4.50 15.89; H118 5.38 4.12 17.58; H119 5.94 4.76 17.63"}, "reactions": [{"sort": "transfer of its hydrogen to the fragment's EtCp", "equation": "Ru(EtCp)* + H₂ → RuH* + EtCpH", "reacting_bonds": {"where_the_path's_search_began": "at the grafted Ru, with the molecule's hydrogen going straight to the EtCp", "bonds_to_form": ["H119–C106", "Ru101–H118"], "bonds_to_break": ["H118–H119"], "bonds_free_to_break_or_stay": ["Ru101–C102", "Ru101–C103", "Ru101–C106", "Ru101–C107", "Ru101–C108"]}, "outcome": "Two saddles were found on the path. The product has a lower form, which DFT relaxed from another start, and the way to it wasn't calculated.", "doubts": ["Some of these results are doubtful; see the notes after them."], "values": [{"quantity": "barrier, from the bound molecule to the highest saddle", "eV": {"r²SCAN+rVV10": 1.5, "HSE06-D3(BJ)": 1.62, "optB88-vdW": 1.42, "rev-vdW-DF2": 1.35, "ωB97M-V": 1.79}, "agreement": "The slab's 5 methods with dispersion span 0.44 eV, or 29% of r²SCAN+rVV10's value."}, {"quantity": "energy of the highest saddle, from the reactants apart", "eV": {"r²SCAN+rVV10": 1.08, "HSE06-D3(BJ)": 1.22, "optB88-vdW": 1.07, "rev-vdW-DF2": 1.01, "ωB97M-V": 1.37}, "agreement": "The slab's 5 methods with dispersion agree on the sign, and span 0.36 eV, or 33% of r²SCAN+rVV10's value."}, {"quantity": "reaction energy with all the products on the surface, from the reactants apart", "eV": {"r²SCAN+rVV10": -0.1, "HSE06-D3(BJ)": 0.01, "optB88-vdW": -0.01, "rev-vdW-DF2": -0.02, "ωB97M-V": 0.16}, "agreement": "The slab's 5 methods with dispersion disagree on the sign, and span 0.26 eV, or 260% of r²SCAN+rVV10's value."}, {"quantity": "reaction energy with the by-product in the gas, from the reactants apart", "eV": {"r²SCAN+rVV10": 3.79, "HSE06-D3(BJ)": 3.65, "optB88-vdW": 3.93, "rev-vdW-DF2": 3.8, "ωB97M-V": 3.51}, "agreement": "The slab's 5 methods with dispersion agree on the sign, and span 0.42 eV, or 11% of r²SCAN+rVV10's value."}, {"quantity": "the same, with the product in its settled form", "eV": {"r²SCAN+rVV10": 2.72, "HSE06-D3(BJ)": 2.62, "optB88-vdW": 3.13, "rev-vdW-DF2": 3.04, "ωB97M-V": 2.64}, "agreement": "The slab's 5 methods with dispersion agree on the sign, and span 0.51 eV, or 19% of r²SCAN+rVV10's value."}, {"quantity": "desorption energy of the by-product, which includes the surface's relaxation afterwards, with no barrier searched for", "eV": {"r²SCAN+rVV10": 3.89, "HSE06-D3(BJ)": 3.64, "optB88-vdW": 3.94, "rev-vdW-DF2": 3.82, "ωB97M-V": 3.35}, "agreement": "The slab's 5 methods with dispersion agree on the sign, and span 0.59 eV, or 15% of r²SCAN+rVV10's value."}], "notes": ["The path was built on another form of the surface, to which the potential relaxed it. In DFT that lies 0.11 eV above the prepared one, whose place it takes as the reference.", "The search met a form of the surface 0.10 eV below the one that it began from, and energies count from the lower. A state that doesn't share that form may be too high by about as much."], "states": [{"state": "the path's start", "is": "a minimum", "energy_eV": -0.37, "lengths_Å": {"H119–C106": 3.93, "Ru101–H118": 1.75, "H118–H119": 0.84, "Ru101–C102": 2.15, "Ru101–C103": 2.15, "Ru101–C106": 2.14, "Ru101–C107": 2.13, "Ru101–C108": 2.13}, "other_bonds_since_the_reactants": "Ru101–H119 formed"}, {"state": "saddle 1", "is": "a saddle", "energy_eV": 1.08, "lengths_Å": {"H119–C106": 2.07, "Ru101–H118": 1.59, "H118–H119": 2.65, "Ru101–C102": 2.15, "Ru101–C103": 2.42, "Ru101–C106": 2.41, "Ru101–C107": 2.16, "Ru101–C108": 2.12}, "angles_deg": {"H118–H119–C106": 105, "Ru101–C106–H119": 39, "H119–H118–Ru101": 32, "C102–Ru101–H118": 111, "C103–Ru101–H118": 146, "C106–Ru101–H118": 139, "C107–Ru101–H118": 102, "C108–Ru101–H118": 86}, "imaginary_wavenumber_per_cm": 284, "bonded_neighbours_Å": {"Ru101": "H119 1.54, H118 1.59, C108 2.12, C102 2.15, C107 2.16, C106 2.41, C103 2.42, O96 2.18, O97 2.28", "C102": "H109 1.08, C108 1.42, C103 1.46, Ru101 2.15", "C103": "C106 1.39, C102 1.46, C104 1.49, Ru101 2.42", "C106": "H115 1.08, C103 1.39, C107 1.47, Ru101 2.41", "C107": "H116 1.08, C108 1.43, C106 1.47, Ru101 2.16", "C108": "H117 1.08, C102 1.42, C107 1.43, Ru101 2.12", "H118": "Ru101 1.59", "H119": "Ru101 1.54"}, "bader_charges_e": {"Ru101": 0.84, "C102": -0.15, "C103": -0.06, "C106": -0.07, "C107": -0.1, "C108": -0.08, "H118": -0.18, "H119": -0.01}, "gap_eV": {"r²SCAN+rVV10": 2.13, "HSE06-D3(BJ)": 3.41}, "dipole_e_Å": 0.0}, {"state": "intermediate 1", "is": "a minimum", "energy_eV": 0.23, "lengths_Å": {"H119–C106": 2.06, "Ru101–H118": 1.63, "H118–H119": 3.14, "Ru101–C102": 2.13, "Ru101–C103": 2.18, "Ru101–C106": 2.21, "Ru101–C107": 2.16, "Ru101–C108": 2.13}, "other_bonds_since_the_reactants": "Ru101–H119 formed"}, {"state": "saddle 2", "is": "a saddle", "energy_eV": 0.27, "lengths_Å": {"H119–C106": 1.66, "Ru101–H118": 1.63, "H118–H119": 3.24, "Ru101–C102": 2.13, "Ru101–C103": 2.16, "Ru101–C106": 2.18, "Ru101–C107": 2.13, "Ru101–C108": 2.12}, "angles_deg": {"H118–H119–C106": 92, "Ru101–C106–H119": 49, "H119–H118–Ru101": 10, "C102–Ru101–H118": 89, "C103–Ru101–H118": 123, "C106–Ru101–H118": 152, "C107–Ru101–H118": 121, "C108–Ru101–H118": 88}, "imaginary_wavenumber_per_cm": 484, "bonded_neighbours_Å": {"Ru101": "H118 1.63, H119 1.66, C108 2.12, C102 2.13, C107 2.13, C103 2.16, C106 2.18, O96 2.17, O97 2.27", "C102": "H109 1.08, C103 1.43, C108 1.44, Ru101 2.13", "C103": "C102 1.43, C106 1.45, C104 1.49, Ru101 2.16", "C106": "H115 1.08, C107 1.45, C103 1.45, Ru101 2.18", "C107": "H116 1.08, C108 1.42, C106 1.45, Ru101 2.13", "C108": "H117 1.08, C107 1.42, C102 1.44, Ru101 2.12", "H118": "Ru101 1.63", "H119": "Ru101 1.66"}, "bader_charges_e": {"Ru101": 0.88, "C102": -0.09, "C103": -0.07, "C106": -0.06, "C107": -0.09, "C108": -0.08, "H118": -0.22, "H119": -0.05}, "gap_eV": {"r²SCAN+rVV10": 3.48, "HSE06-D3(BJ)": 4.87}, "dipole_e_Å": -0.21}, {"state": "the path's end", "is": "a minimum", "energy_eV": -0.1, "lengths_Å": {"H119–C106": 1.11, "Ru101–H118": 1.55, "H118–H119": 4.11, "Ru101–C102": 2.14, "Ru101–C103": 2.14, "Ru101–C106": 2.44, "Ru101–C107": 2.12, "Ru101–C108": 2.12}, "bonded_neighbours_Å": {"Ru101": "H118 1.55, C107 2.12, C108 2.12, C102 2.14, C103 2.14, C106 2.44, O96 2.13, O97 2.23", "C102": "H109 1.08, C103 1.41, C108 1.44, Ru101 2.14", "C103": "C102 1.41, C104 1.49, C106 1.52, Ru101 2.14", "C106": "H115 1.09, H119 1.11, C107 1.50, C103 1.52, Ru101 2.44", "C107": "H116 1.08, C108 1.41, C106 1.50, Ru101 2.12", "C108": "H117 1.08, C107 1.41, C102 1.44, Ru101 2.12", "H118": "Ru101 1.55", "H119": "C106 1.11"}, "bader_charges_e": {"Ru101": 0.81, "C102": -0.09, "C103": -0.1, "C106": 0.0, "C107": -0.12, "C108": -0.09, "H118": -0.11, "H119": 0.02}, "gap_eV": {"r²SCAN+rVV10": 2.91, "HSE06-D3(BJ)": 4.14}, "dipole_e_Å": -0.22}, {"state": "the surface after the step", "is": "a minimum", "lengths_Å": {"Ru101–H118": 1.56}, "bonded_neighbours_Å": {"Ru101": "H118 1.56, O96 2.03, O97 2.11, O94 2.19, Si72 2.50", "H118": "Ru101 1.56"}, "bader_charges_e": {"Ru101": 0.69, "H118": -0.18}, "gap_eV": {"r²SCAN+rVV10": 1.94, "HSE06-D3(BJ)": 3.28}, "band_edges_from_the_vacuum_eV": {"r²SCAN+rVV10": {"highest_filled": -4.56, "lowest_empty": -2.62}, "HSE06-D3(BJ)": {"highest_filled": -5.42, "lowest_empty": -2.14}}, "dipole_e_Å": -0.49, "other_bonds_since_the_reactants": "Si72–Ru101 and O94–Ru101 formed"}, {"state": "the leaving gas", "is": "a molecule of C₇H₁₀", "lengths_Å": {"H119–C106": 1.1}, "bonded_neighbours_Å": {"C102": "H109 1.08, C103 1.35, C108 1.46", "C103": "C102 1.35, C104 1.49, C106 1.50", "C106": "H115 1.10, H119 1.10, C107 1.50, C103 1.50", "C107": "H116 1.08, C108 1.35, C106 1.50", "C108": "H117 1.08, C107 1.35, C102 1.46", "H119": "C106 1.10"}, "bader_charges_e": {"C102": -0.05, "C103": -0.04, "C106": 0.01, "C107": -0.05, "C108": -0.04, "H119": 0.02}, "homo_lumo_gap_eV": {"r²SCAN+rVV10": 3.97, "HSE06-D3(BJ)": 4.79}}, {"state": "the settled product", "bonded_neighbours_Å": {"Ru101": "H118 1.61, O97 2.01, O99 2.16, O96 2.17", "H118": "Ru101 1.61"}, "bader_charges_e": {"Ru101": 0.91, "H118": -0.3}, "moments_muB": {"cell": 2.0, "Ru101": 1.83}, "gap_eV": {"r²SCAN+rVV10": 1.37, "HSE06-D3(BJ)": 3.0}, "dipole_e_Å": -0.62}], "positions_Å": {"saddle 1": "Ru101 6.15 4.57 16.64; C102 4.45 3.47 17.34; C103 3.96 3.79 16.00; C104 3.46 2.78 15.03; C105 2.05 2.34 15.44; C106 3.94 5.17 15.90; C107 4.42 5.74 17.16; C108 4.61 4.67 18.08; H109 4.60 2.46 17.71; H110 3.46 3.20 14.02; H111 4.12 1.91 15.02; H112 1.34 3.17 15.37; H113 2.03 1.98 16.46; H114 1.68 1.54 14.80; H115 3.62 5.74 15.04; H116 4.42 6.79 17.41; H117 4.88 4.75 19.12; H118 7.15 4.89 17.84; H119 5.91 5.74 15.66", "the surface after the step": "Si72 8.41 6.06 14.59; O94 7.06 6.74 15.33; O96 8.76 4.65 15.26; O97 7.22 2.59 16.27; Ru101 6.84 4.64 15.91; H118 7.11 5.07 17.38"}, "notes_on_the_results": {"doubts": ["At saddle 1 none of the step's own bonds is clearly forming or breaking: each is either well beyond a bond's length or little changed by the unstable mode, in which H119 moves most. So it's either a very loose saddle or that of another motion on the way, such as a group's turning. Values that rest on it are this path's, and a better path may lie lower.", "The single point of the surface after the step has a force of 0.15 eV/Å, where the run that made its structure had 0.01."]}}, {"sort": "scission of its H–H bond across the fragment's bond to the face", "equation": "Ru(EtCp)* + H₂ → RuH(EtCp)* + H*, with that H on an atom that held the fragment", "reacting_bonds": {"where_the_path's_search_began": "with its hydrogen going to an O atom bonded to one Ru and one Si", "bonds_to_form": ["H119–O96", "Ru101–H118"], "bonds_to_break": ["H118–H119"], "bonds_free_to_break_or_stay": ["Ru101–O96"]}, "outcome": "One saddle was found on the path.", "doubts": ["Some of these results are doubtful; see the notes after them."], "values": [{"quantity": "barrier, from the bound molecule to the highest saddle", "eV": {"r²SCAN+rVV10": 0.86, "HSE06-D3(BJ)": 0.84, "optB88-vdW": 0.92, "rev-vdW-DF2": 0.86, "ωB97M-V": 0.97}, "agreement": "The slab's 5 methods with dispersion span 0.13 eV, or 15% of r²SCAN+rVV10's value."}, {"quantity": "energy of the highest saddle, from the reactants apart", "eV": {"r²SCAN+rVV10": 0.44, "HSE06-D3(BJ)": 0.44, "optB88-vdW": 0.57, "rev-vdW-DF2": 0.51, "ωB97M-V": 0.55}, "agreement": "The slab's 5 methods with dispersion agree on the sign, and span 0.13 eV, or 30% of r²SCAN+rVV10's value."}, {"quantity": "reaction energy with all the products on the surface, from the reactants apart", "eV": {"r²SCAN+rVV10": 0.41, "HSE06-D3(BJ)": 0.38, "optB88-vdW": 0.55, "rev-vdW-DF2": 0.5, "ωB97M-V": 0.45}, "agreement": "The slab's 5 methods with dispersion agree on the sign, and span 0.17 eV, or 41% of r²SCAN+rVV10's value."}], "notes": ["The path was built on another form of the surface, to which the potential relaxed it. In DFT that lies 0.11 eV above the prepared one, whose place it takes as the reference.", "The search met a form of the surface 0.10 eV below the one that it began from, and energies count from the lower. A state that doesn't share that form may be too high by about as much."], "states": [{"state": "the saddle", "is": "a saddle", "energy_eV": 0.44, "lengths_Å": {"H119–O96": 1.18, "Ru101–H118": 1.73, "H118–H119": 1.13, "Ru101–O96": 2.44}, "angles_deg": {"H118–H119–O96": 164, "Ru101–O96–H119": 50, "H119–H118–Ru101": 81, "O96–Ru101–H118": 64}, "imaginary_wavenumber_per_cm": 702, "bonded_neighbours_Å": {"O96": "H119 1.18, Si72 1.61", "Ru101": "H118 1.73, H119 1.92, C102 2.10, C103 2.11, C108 2.13, C107 2.15, C106 2.18, O97 2.23", "H118": "Ru101 1.73", "H119": "O96 1.18, Ru101 1.92"}, "bader_charges_e": {"O96": -1.47, "Ru101": 0.7, "H118": -0.34, "H119": 0.44, "sum over the atoms from the gas": 0.09}, "gap_eV": {"r²SCAN+rVV10": 2.61, "HSE06-D3(BJ)": 3.86}, "dipole_e_Å": -0.35}, {"state": "the path's end", "is": "a minimum", "energy_eV": 0.41, "lengths_Å": {"H119–O96": 1.04, "Ru101–H118": 1.7, "H118–H119": 1.41, "Ru101–O96": 2.5}, "bonded_neighbours_Å": {"O96": "H119 1.04, Si72 1.63", "Ru101": "H118 1.70, C102 2.10, C103 2.10, C108 2.13, C107 2.15, C106 2.19, O97 2.22", "H118": "Ru101 1.70", "H119": "O96 1.04"}, "bader_charges_e": {"O96": -1.47, "Ru101": 0.66, "H118": -0.38, "H119": 0.55, "sum over the atoms from the gas": 0.17}, "gap_eV": {"r²SCAN+rVV10": 2.51, "HSE06-D3(BJ)": 3.74}, "dipole_e_Å": -0.4}], "notes_on_the_results": {"doubts": ["Its product is only a shoulder just past the saddle, and no settled form of it was found."]}}], "rates": {"about": "Rates are by transition-state theory, from each named method's energies on r²SCAN+rVV10's structures, with a value for each temperature. The spread is the range of the methods' logarithms. rev-vdW-DF2 and optB88-vdW are close kin, so their agreement shows little. Gases are ideal, with their translation, rigid rotation, symmetry number and spin. Calculated vibrations are r²SCAN+rVV10's harmonic ones, of the whole molecule and of the surface's light atoms that it engages. A small imaginary one counts as real, and any under 50 cm⁻¹ is raised to that. Estimated vibrations come from a rule of ours, which turns a gas's rigid motions into soft vibrations and is fitted to calculated ones, so their prefactors are only typical ones. On 919 calculated states, most of them outside that fit, it misses the free energy's thermal part by 12% on average (about 13-fold in a rate at 280 °C), and by far more with bulky ligands, so it's shifted to match a like calculated state where there is one. Where H₂ meets a precursor's fragment, the estimate for a top or an added product is instead the median of the like calculated ones, which misses those by 7% on average. Every site is taken to cover 0.2 nm², to match the calculated one, to ignore its neighbours and to trap each molecule that strikes it while it's empty. Desorption follows from that by detailed balance. “At once” marks a constant over kT/h, about 10¹³ s⁻¹, where this theory fails and no spread is given. A reaction's rate is how fast an unreacted site is converted for good, if that were its only reaction. A product can fall back until its by-product leaves, or until a further step uses it up, which is assumed to take a second. Only the time that a site spends unreacted is counted, so a rate can exceed that step's. The rate includes the wait for a molecule, so it can't exceed the collisions, and methods that all reach that limit may still differ on the barrier. Tunnelling, other conformers and a weakly bound molecule's free gliding are left out, so the spread isn't the whole error. These are single steps on an ideal face, and not rates of growth.", "celsius": [150, 250, 350, 450], "gas_pressure_Pa": 10, "log10_collisions_with_a_site_per_second": [5.3, 5.2, 5.2, 5.1], "the_whole_molecule": {"vibrations": "calculated", "entropy_of_adsorption_J_per_mol_K_at_250_C_and_1_bar": -121, "desorption": {"log10_prefactor_per_second_at_250_C": 15.3, "arrhenius_activation_energy_eV_at_250_C": {"r²SCAN+rVV10": 0.33, "rev-vdW-DF2": 0.25, "optB88-vdW": 0.25, "HSE06-D3(BJ)": 0.3, "ωB97M-V": 0.33}, "log10_rate_constant_per_second": {"r²SCAN+rVV10": [11.4, 12.1, 12.6, 13.0], "rev-vdW-DF2": [12.3, 12.9, "at once", "at once"], "optB88-vdW": [12.3, 12.9, "at once", "at once"], "HSE06-D3(BJ)": [11.7, 12.4, 12.8, 13.2], "ωB97M-V": [11.4, 12.2, 12.7, 13.0], "spread": [0.9, 0.8, null, null]}}, "log10_share_of_sites_taken_if_it_did_not_react": {"r²SCAN+rVV10": [-6.1, -6.9, -7.4, -7.8], "rev-vdW-DF2": [-7.0, -7.7, -8.1, -8.4], "optB88-vdW": [-7.0, -7.7, -8.1, -8.4], "HSE06-D3(BJ)": [-6.4, -7.2, -7.7, -8.0], "ωB97M-V": [-6.2, -7.0, -7.5, -7.9], "spread": [0.9, 0.8, 0.7, 0.6]}}, "reactions": [{"equation": "Ru(EtCp)* + H₂ → RuH* + EtCpH", "note": "By r²SCAN+rVV10 at 150 °C its product mostly falls back, so its rate rests on the assumed further step, and would be higher if that is quicker.", "vibrations": "calculated and estimated", "over_its_transition_state_from_the_bound_molecule": {"log10_prefactor_per_second_at_250_C": 12.9, "arrhenius_activation_energy_eV_at_250_C": {"r²SCAN+rVV10": 1.47, "rev-vdW-DF2": 1.32, "optB88-vdW": 1.39, "HSE06-D3(BJ)": 1.59, "ωB97M-V": 1.76}, "log10_rate_constant_per_second": {"r²SCAN+rVV10": [-4.7, -1.3, 1.0, 2.6], "rev-vdW-DF2": [-2.9, 0.1, 2.1, 3.6], "optB88-vdW": [-3.7, -0.5, 1.6, 3.2], "HSE06-D3(BJ)": [-6.1, -2.5, 0.0, 1.8], "ωB97M-V": [-8.1, -4.1, -1.4, 0.6], "spread": [5.2, 4.2, 3.5, 3.0]}}, "log10_reverse_rate_constant_per_second": {"r²SCAN+rVV10": [0.4, 3.0, 4.9, 6.2], "rev-vdW-DF2": [2.1, 4.4, 6.0, 7.2], "optB88-vdW": [1.5, 3.9, 5.6, 6.8], "HSE06-D3(BJ)": [-0.1, 2.7, 4.5, 5.9], "ωB97M-V": [0.1, 2.8, 4.6, 6.0], "spread": [2.2, 1.7, 1.5, 1.3]}, "desorption_of_its_by_product": {"log10_prefactor_per_second_at_250_C": 19.3, "arrhenius_activation_energy_eV_at_250_C": {"r²SCAN+rVV10": 3.76, "rev-vdW-DF2": 3.69, "optB88-vdW": 3.81, "HSE06-D3(BJ)": 3.51, "ωB97M-V": 3.22}, "log10_rate_constant_per_second": {"r²SCAN+rVV10": [-25.6, -17.0, -11.2, -7.0], "rev-vdW-DF2": [-24.7, -16.3, -10.6, -6.5], "optB88-vdW": [-26.1, -17.4, -11.6, -7.3], "HSE06-D3(BJ)": [-22.5, -14.5, -9.1, -5.2], "ωB97M-V": [-19.1, -11.7, -6.8, -3.2], "spread": [7.0, 5.7, 4.8, 4.1]}}, "log10_rate_of_first_reaching_its_product_per_site_per_second": {"r²SCAN+rVV10": [-10.8, -8.2, -6.5, -5.2], "rev-vdW-DF2": [-10.0, -7.6, -5.9, -4.8], "optB88-vdW": [-10.7, -8.2, -6.5, -5.2], "HSE06-D3(BJ)": [-12.5, -9.7, -7.7, -6.3], "ωB97M-V": [-14.3, -11.1, -8.9, -7.3], "spread": [4.3, 3.5, 3.0, 2.5]}, "log10_rate_per_site_per_second_if_it_were_the_only_reaction": {"r²SCAN+rVV10": [-11.3, -11.3, -11.3, -11.4], "rev-vdW-DF2": [-12.1, -12.0, -12.0, -11.9], "optB88-vdW": [-12.2, -12.1, -12.1, -12.0], "HSE06-D3(BJ)": [-12.8, -12.3, -12.2, -12.2], "ωB97M-V": [-14.6, -13.8, -13.5, -13.3], "spread": [3.3, 2.5, 2.2, 1.9]}}, {"equation": "Ru(EtCp)* + H₂ → RuH(EtCp)* + H*, with that H on an atom that held the fragment", "note": "By r²SCAN+rVV10 at 150 °C its product mostly falls back, so its rate rests on the assumed further step, and would be higher if that is quicker.", "vibrations": "calculated", "over_its_transition_state_from_the_bound_molecule": {"log10_prefactor_per_second_at_250_C": 12.8, "log10_rate_constant_per_second": {"r²SCAN+rVV10": [3.1, 5.0, 6.2, 7.1], "rev-vdW-DF2": [3.2, 5.0, 6.2, 7.1], "optB88-vdW": [2.4, 4.4, 5.7, 6.7], "HSE06-D3(BJ)": [3.4, 5.2, 6.4, 7.3], "ωB97M-V": [1.9, 4.0, 5.4, 6.4], "spread": [1.5, 1.2, 1.0, 0.9]}}, "log10_rate_per_site_per_second_if_it_were_the_only_reaction": {"r²SCAN+rVV10": [-16.5, -15.4, -14.6, -14.1], "rev-vdW-DF2": [-17.6, -16.3, -15.4, -14.7], "optB88-vdW": [-18.2, -16.8, -15.8, -15.1], "HSE06-D3(BJ)": [-16.2, -15.2, -14.4, -13.9], "ωB97M-V": [-17.0, -15.8, -15.0, -14.4], "spread": [2.0, 1.6, 1.4, 1.2]}}]}, "run_times": ["r²SCAN+rVV10 relaxation, with the learned potential PET-MAD choosing the steps, 15 runs (102 to 119 atoms): 76 to 1,563 s each on 16 vCPUs (AMD EPYC, Intel Xeon).", "r²SCAN+rVV10 single point, with a search for lower electronic states, 25 runs (102 to 119 atoms): 92 to 1,452 s each on 16 vCPUs (AMD EPYC, Intel Xeon).", "r²SCAN+rVV10 relaxation of a molecule in the DFT code, with the learned potential PET-MAD choosing the steps, 2 runs (2 to 17 atoms): 13 to 52 s each on 8 vCPUs (AMD EPYC, Intel Xeon).", "r²SCAN+rVV10 single point of a molecule in the DFT code, with a search for lower electronic states, 2 runs (2 to 17 atoms): 18 to 94 s each on 8 vCPUs (AMD EPYC, Intel Xeon).", "search for the step's paths with the learned potential PET-MAD and D3(BJ), 2 runs (119 atoms): 4,097 to 4,658 s each on 16 vCPUs (Intel Xeon).", "first guesses at the step's saddles with the learned potential PET-MAD and D3(BJ), 2 runs (119 atoms): 391 to 431 s each on 16 vCPUs (Intel Xeon).", "searches for saddles and their ends with a learned potential, and not DFT, 6 runs (119 atoms): 5 to 409 s each on one shared H100.", "turning groups about their bonds, with no energies, 2 runs: 3 s each on 4 vCPUs (AMD EPYC).", "checks of the proposed structures with the learned potential PET-MAD and D3(BJ), 2 runs (119 atoms): 675 to 1,030 s each on 8 vCPUs (AMD EPYC).", "r²SCAN+rVV10 search for saddles and their ends in the DFT code, with the learned potential PET-MAD choosing the steps, 3 runs (119 atoms): 2,839 to 13,653 s each on 32 vCPUs (AMD EPYC, Intel Xeon).", "anneals by molecular dynamics, and relaxations with a learned potential, and not DFT, 3 runs (102 to 119 atoms): 12 to 83 s each on one shared H100.", "rev-vdW-DF2 single point of a molecule in the DFT code, with a search for lower electronic states, 2 runs (2 to 17 atoms): 10 to 32 s each on 8 vCPUs (AMD EPYC, Intel Xeon).", "optB88-vdW single point of a molecule in the DFT code, with a search for lower electronic states, 2 runs (2 to 17 atoms): 10 to 27 s each on 8 vCPUs (AMD EPYC, Intel Xeon).", "HSE06-D3(BJ) single point of a molecule in the DFT code, with a search for lower electronic states, 2 runs (2 to 17 atoms): 9 to 44 s each on 8 vCPUs (AMD EPYC, Intel Xeon).", "ωB97M-V single point of a molecule in the DFT code, with a search for lower electronic states, 2 runs (2 to 17 atoms): 25 to 121 s each on 8 vCPUs (AMD EPYC, Intel Xeon).", "rev-vdW-DF2 single point, with a search for lower electronic states, 5 runs (102 to 117 atoms): 59 to 233 s each on 16 vCPUs (Intel Xeon).", "optB88-vdW single point, with a search for lower electronic states, 5 runs (102 to 117 atoms): 38 to 247 s each on 16 vCPUs (AMD EPYC, Intel Xeon).", "HSE06-D3(BJ) single point, with a search for lower electronic states, 5 runs (102 to 117 atoms): 228 to 955 s each on 16 vCPUs (AMD EPYC, Intel Xeon).", "ωB97M-V single point, with a search for lower electronic states, 5 runs (102 to 117 atoms): 946 to 2,522 s each on 16 vCPUs (AMD EPYC, Intel Xeon).", "rev-vdW-DF2 single points on 3 structures in the DFT code, with a search for lower electronic states, 2 runs (119 atoms): 124 to 181 s each on 16 vCPUs (AMD EPYC, Intel Xeon).", "optB88-vdW single points on 3 structures in the DFT code, with a search for lower electronic states, 2 runs (119 atoms): 164 to 533 s each on 16 vCPUs (Intel Xeon).", "HSE06-D3(BJ) single points on 3 structures in the DFT code, with a search for lower electronic states, 2 runs (119 atoms): 579 to 1,267 s each on 16 vCPUs (AMD EPYC, Intel Xeon).", "ωB97M-V single points on 3 structures in the DFT code, with a search for lower electronic states, 2 runs (119 atoms): 2,390 to 3,565 s each on 16 vCPUs (AMD EPYC, Intel Xeon).", "rev-vdW-DF2 single points on 5 structures in the DFT code, with a search for lower electronic states (119 atoms): 207 s on 16 vCPUs (AMD EPYC).", "optB88-vdW single points on 5 structures in the DFT code, with a search for lower electronic states (119 atoms): 483 s on 16 vCPUs (Intel Xeon).", "HSE06-D3(BJ) single points on 5 structures in the DFT code, with a search for lower electronic states (119 atoms): 2,454 s on 16 vCPUs (Intel Xeon).", "ωB97M-V single points on 5 structures in the DFT code, with a search for lower electronic states (119 atoms): 4,741 s on 16 vCPUs (AMD EPYC).", "r²SCAN+rVV10 force constants by finite differences in the DFT code, 4 runs (117 to 119 atoms): 103 to 426 s each on 16 vCPUs (Intel Xeon).", "r²SCAN+rVV10 force constants by finite differences in the DFT code (2 atoms): 25 s on 8 vCPUs (AMD EPYC)."]}